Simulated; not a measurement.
{"formula": "Rb2CuTaSe4", "space_group": "Fddd", "property": "point defect", "of": {"defect": "Co on Ta's site"}, "method": {"name": "HSE06 supercell at one k-point, with the atoms held where r²SCAN+rVV10 left them after a search in PBEsol, and corrected for its size", "program": "VASP 6.6.1, with our DFT code for the band gap and the permittivities, and pydefect 0.10.1 for the correction", "known_error": "Twelve levels of V to Ni in five semiconductors, none an oxide or halide, lay 0.2 eV too near the valence band on average and up to 0.75."}, "notes": ["Charges from +2 to −4 were calculated, in a supercell of 48 atoms whose images lie 11.0 Å apart. There, at one mean-value k-point, away from Γ, VASP relaxed 37 defect structures with PBEsol, and then, with r²SCAN+rVV10, the best at each charge that the defect held. A relaxation stops, often at its first step in the second functional, once it is predicted to gain under 4 meV more in the first or 8 meV in the second, and that gain is counted. One that runs out of steps may have up to 50 meV left. The size correction (after Kumagai and Oba) uses a static permittivity of 6.3 to 7.5 by axis.", "Only the nearest neighbours are listed, so longer bonds may be left out.", "The remaining notes are on the crystal's structure and ground state.", "r²SCAN+rVV10 puts Cu's and Ag's filled d levels too high, so such a compound's gap is typically 0.6 to 1.1 eV too narrow, and can close."], "caution": "Some of these results are doubtful; see the notes after them.", "values": {"host_band_gap_eV": 2.91, "stable_charges": [1, 0, -1, -2, -3], "transition_levels": [{"charges": "+1/0", "above_valence_band_eV": 0.02, "below_conduction_band_eV": 2.88}, {"charges": "0/-1", "above_valence_band_eV": 0.81, "below_conduction_band_eV": 2.1}, {"charges": "-1/-2", "above_valence_band_eV": 1.99, "below_conduction_band_eV": 0.91}, {"charges": "-2/-3", "above_valence_band_eV": 2.9, "below_conduction_band_eV": 0.01}]}, "structure": {"origin_choice": 2, "cell": {"a": 5.737, "b": 13.816, "c": 24.436}, "sites": [["Rb", "16g", 0.125, 0.125, 0.4457], ["Cu", "8a", 0.125, 0.125, 0.125], ["Ta", "8b", 0.125, 0.125, 0.625], ["Se", "32h", 0.1198, 0.2747, 0.9314]], "relaxed_in": "r²SCAN+rVV10", "starting_structure": "a measured one from the Crystallography Open Database"}, "ground_state": {"method": "r²SCAN+rVV10", "program": "our DFT code", "energy_above_hull_meV_per_atom": 0, "magnetic_order": "none"}, "notes_on_the_results": {"notes": ["VASP then ran HSE06 on six of the defect's structures and on the perfect cell, with the atoms held. Those are the states that were stable in r²SCAN or might become so, with any other spin that lay lowest in PBEsol but that neither of the two could hold, and the hybrid hasn't tested any other charge. The valence-band top is the perfect cell's highest level, moved by r²SCAN's step from its k-point to the true top, and the gap of 2.9 eV is HSE06's by our DFT code. These values leave out spin–orbit coupling, which narrows the ground state's gap by 0.04 eV.", "As the Fermi level rises through the gap, the defect's charge goes from +1 to 0, then −1, then −2, then −3. (+1/0) lies 0.02 eV above the valence-band top and 2.88 eV below the conduction-band bottom. (0/−1) lies 0.81 eV above the valence-band top and 2.10 eV below the conduction-band bottom. (−1/−2) lies 1.99 eV above the valence-band top and 0.91 eV below the conduction-band bottom. (−2/−3) lies 2.90 eV above the valence-band top and 0.01 eV below the conduction-band bottom.", "Counting from the valence-band top, the study from r²SCAN+rVV10's energies, in the same gap, has (+1/0) at 0.22 eV; (0/−1) at 1.31 eV; (−1/−2) at 2.31 eV.", "At a charge of −2, with four unpaired electrons and 76% of the atoms' spin on one Co, it has 4 Se at 2.40 Å and 2 Cu at 2.88 Å, where Ta had 4 Se at 2.41 Å and 2 Cu at 2.87 Å. At a charge of −3, with three unpaired electrons and 91% of the atoms' spin on one Co, it has 4 Se at 2.45 Å and 2 Cu at 2.94 Å, where Ta had 4 Se at 2.41 Å and 2 Cu at 2.87 Å. At a charge of −1, with five unpaired electrons and 63% of the atoms' spin on one Co, it has 4 Se at 2.35 Å and 2 Cu at 2.82 Å, where Ta had 4 Se at 2.41 Å and 2 Cu at 2.87 Å. At a charge of 0, it has 4 Se at 2.22 Å and 2 Cu at 2.89 Å, where Ta had 4 Se at 2.41 Å and 2 Cu at 2.87 Å. At a charge of +1, with one unpaired electron and 71% of the atoms' spin on one Co, it has 4 Se at 2.21 Å and 2 Cu at 2.86 to 2.89 Å, where Ta had 4 Se at 2.41 Å and 2 Cu at 2.87 Å.", "In HSE06 some of the charge is in a band at a charge of +2, so that state is left out.", "Where Co has a partly filled d or f shell, its levels are less sure, since its structures and spins come from semilocal functionals, and a hybrid too can misplace such a shell. That near the conduction-band bottom, and at so high a charge, (−2/−3) may not lie in the gap at all, given the error of the correction for the cell's size.", "The level (+1/0) lies so near the valence-band top that the charge +1 may not be stable. HSE06 often makes so wide a gap too narrow, by a few tenths of an eV or, in the widest, by over 2 eV, so levels may lie further from one edge or both than is given, and one just inside the true gap may be missed."]}, "run_times": {"this_property": ["Our DFT code, r²SCAN single point, 2 runs (16 atoms): 17 s (20 k-points) and 29 s (80 k-points) on 4 vCPUs (AMD EPYC).", "Our DFT code, r²SCAN single point with band energies, 2 runs (16 atoms, 20 k-points): 12 s (bands at 27 k-points) and 17 s (bands at 64 k-points) on 16 vCPUs (AMD EPYC).", "Our DFT code, HSE06 single point with band energies (16 atoms, 24 k-points, bands at 4 k-points): 3.4 min on 16 vCPUs (Intel Xeon).", "Our DFT code, r²SCAN single point with band energies (16 atoms, 75 k-points, bands at 4 k-points): 32 s on 4 vCPUs (Intel Xeon).", "Our DFT code, r²SCAN DFPT Γ-point phonons, permittivity and Born charges with their ground state (16 atoms, 40 k-points, further k-points of its own for the field's response): 76 s on 16 vCPUs (Intel Xeon).", "pydefect, finite-size charge corrections, 48 runs: 1 to 3 s each on 4 vCPUs, summing to 1.9 min.", "Its runs, timed or not, include those on the perfect crystal, and the semilocal search for the defect's structures."]}}